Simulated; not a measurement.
{"formula": "Sr5CaSe6", "space_group": "C2/m", "property": "refractive index and optical absorption", "method": {"name": "r²SCAN+rVV10 by independent particles, moved to HSE06's gap, without excitons, local fields, phonons or spin–orbit coupling", "program": "dft", "known_error": "In our tests on 54 crystals with direct gaps over 1.2 eV, it missed the refractive index measured below the gap by 3% on average, while Abbe numbers were about a quarter too high, and absorption near the edge was often only half the measured."}, "notes": ["The onsets share the error of HSE06's gap. In our tests on 150 semiconductors to which it gave 1 to 4 eV, HSE06 missed the measured gap by 0.3 eV on average, and was up to about 1 eV too narrow in ionic ones.", "Coordinates of k are in the reciprocal axes of the conventional cell.", "The remaining notes are on the crystal's structure and ground state.", "The gap in r²SCAN+rVV10 is typically 20 to 30% too narrow, by our tests."], "caution": "Some of these results are doubtful; see the notes after them.", "values": {"refractive_index_at_long_wavelengths": 2.18, "electronic_permittivity": 4.77, "refractive_index_at_589_nm": 2.29, "birefringence_at_long_wavelengths": 0.0, "birefringence_at_589_nm": 0.0, "abbe_number": 15, "onset_of_direct_absorption_at_1_per_μm_eV": 3.69, "onset_above_band_gap_eV": 0.64, "onset_of_direct_absorption_at_10_per_μm_eV": 3.83, "direct_absorption_at_589_nm_per_μm": 0, "efficiency_of_an_ideal_solar_cell_0.5_μm_thick_by_direct_absorption_percent": 0.5}, "structure": {"cell": {"a": 7.581, "b": 13.13, "c": 7.579, "beta": 109.49}, "sites": [["Sr", "2a", 0, 0, 0], ["Sr", "4g", 0, 0.3324, 0], ["Sr", "4h", 0, 0.1665, 0.5], ["Ca", "2d", 0, 0.5, 0.5], ["Se", "4i", 0.256, 0, 0.7455], ["Se", "8j", 0.2449, 0.3369, 0.7457]], "relaxed_in": "r²SCAN+rVV10", "starting_structure": "a calculated one from the Alexandria database"}, "ground_state": {"method": "r²SCAN+rVV10", "program": "dft", "energy_above_hull_meV_per_atom": 8, "magnetic_order": "none"}, "notes_on_the_results": {"notes": ["Every transition is moved up by 0.50 eV, which makes the least direct gap 3.59 eV, as in HSE06. The band gap in HSE06 is 3.04 eV, and without phonons nothing is absorbed between the two.", "The transition across r²SCAN+rVV10's least direct gap, at a point near k = (0, 0.8, 0), is forbidden or nearly so: its Kane energy 2|p|²/m is under 0.01 eV. The first transition at that point whose mean Kane energy is 1 eV or more lies 0.25 eV higher.", "Up to 11 eV, the mean ε₂, smoothed, has peaks of 7.4 at 6.7 eV and 6.9 at 7.5 eV.", "Sunlight (AM1.5G) offers 1.6 mA/cm² above the band gap of 3.04 eV, of which a film 500 nm thick on a mirror, with no reflection at its front, absorbs 0.2 by direct transitions. With only the radiative loss of a perfect absorber with that gap, a film's efficiency would be 0.5%. With so indirect a gap a real film also absorbs with a phonon's help, as silicon does, and could be far more efficient.", "Spin–orbit coupling, which is left out, narrows the least direct gap by 0.06 eV, and may move the onsets by as much."]}, "run_times": {"this_property": ["HSE06 single point with band energies, 2 runs (12 atoms, 3×3×3 k-mesh): 25 s (bands at 1 k-point) and 30 s (bands at 3 k-points) on 16 vCPUs (AMD EPYC).", "r²SCAN+rVV10 single point with independent-particle optics, 2 runs (12 atoms, 60 k-points): 44 s (1 k-point for the optics, 57 empty bands) and 16 min (93 empty bands) on 4 vCPUs (AMD EPYC).", "Together these used 82 vCPU-minutes."]}}